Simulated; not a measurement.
{"formula": "TlAgPuCl5", "space_group": "C2/c", "property": "Bader charges", "method": {"name": "r²SCAN+U (U = 1 eV on Pu), with Bader's analysis of the density", "program": "our DFT code", "known_error": "In our tests on over 100 crystals, our DFT code's and VASP's mean charges of an element differed by 0.01 e in the median, and by about 0.3 e at most, in perchlorates, where our DFT code's match a calculation with all the electrons."}, "notes": ["A Bader charge is not an oxidation state: in a salt it's usually smaller, and in an alloy it also counts how the atoms share the space.", "Our own script averages the atoms' charges, and gives any maximum of the density on a bond between two like atoms of a non-metal or metalloid to those atoms.", "The values leave out spin–orbit coupling.", "The remaining notes are on the crystal's structure and ground state.", "With spin–orbit coupling a gap in r²SCAN+U is usually too narrow, so it needn't be nearer the real one than the gap without.", "r²SCAN+U can choose the wrong magnetic order, or give one to a crystal that really has none."], "caution": "The crystal's structure or ground state is in some doubt; see the notes after the results.", "values": {"mean_charges_e": {"Tl": 0.79, "Ag": 0.61, "Pu": 2.07, "Cl": -0.69}, "mean_basin_volumes_Å3": {"Tl": 33.5, "Ag": 24.1, "Pu": 20.6, "Cl": 33.4}}, "structure": {"cell": {"a": 8.638, "b": 12.125, "c": 9.927, "beta": 107.85}, "sites": [["Tl", "4e", 0, 0.3688, 0.25], ["Ag", "4e", 0, 0.6671, 0.25], ["Pu", "4a", 0, 0, 0], ["Cl", "4e", 0, 0.1007, 0.25], ["Cl", "8f", 0.1304, 0.1934, 0.6173], ["Cl", "8f", 0.1889, 0.4319, 0.9681]], "relaxed_in": "r²SCAN+U (U = 1 eV on Pu)", "starting_structure": "a calculated one from the Alexandria database"}, "ground_state": {"method": "r²SCAN+U", "program": "our DFT code", "energy_above_hull_meV_per_atom": 53, "magnetic_order": "ferromagnetic", "kind_of_order_is_decided_in_this_method": false}, "notes_on_the_results": {"notes": ["The remaining notes are on the crystal's structure and ground state.", "The ground state's moments on plutonium are the spins alone, without the orbital moments that spin–orbit coupling brings. The real moments on plutonium, and their order, may be quite different, or they may vanish.", "The magnetic order is undecided, since the lowest states are too close to rank with confidence."]}, "run_times": {"this_property": ["Our DFT code, r²SCAN+U single point with Bader charges (16 atoms, 96 k-points, spin-polarised): 1.7 min on 16 vCPUs (Intel Xeon)."]}}